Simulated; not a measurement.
{"formula": "Ag2FeO4", "space_group": "Fddd", "property": "relaxed structure and formation energy", "method": {"name": "r²SCAN+U (U = 2.5 eV on Fe)", "program": "dft", "known_error": "On oxides and halides with a U in our tests, it missed measured formation enthalpies by 0.03 eV per atom and volumes by 1% on average. Its competing phases and elements may have used any of our builds. Put on one zero, their energies agreed within 0.13 meV per atom in nine of ten, but about one magnetic run in fifty ended in another state."}, "notes": ["A learned potential took the relaxation's first steps, and DFT finished it. No distortion of lower symmetry was looked for, except any that an order of spins or orbitals brings, so the crystal may be unstable against one.", "The hull is built from a list of measured and predicted phases of these elements, in the same method. Most of those were relaxed by a learned potential and then loosely by DFT, which in a few left the potential's cell as it was.", "The energies of the metals with a U, and of O₂, F₂ and Cl₂, each have a shift that is fitted to measured formation enthalpies.", "The formation energy is relative to fcc Ag, Fe's fitted energy and O₂'s fitted energy.", "Our list of phases has no other structure of this formula, so none was compared.", "r²SCAN+U can choose the wrong magnetic order, or give one to a crystal that really has none."], "caution": "Some of these results are doubtful; see the notes after them.", "values": {"formation_energy_eV_per_atom": -0.584, "energy_above_hull_meV_per_atom": 156, "band_gap_eV": 0.0, "states_at_fermi_level_per_eV_per_atom": 0.21, "unenhanced_sommerfeld_coefficient_mJ_per_K2_per_mol_of_atoms": 0.49, "density_g_per_cm3": 6.02, "volume_Å3_per_atom": 13.23, "magnetic_order": "ferromagnetic", "kind_of_order_is_decided_in_this_method": true, "net_moment_μB_per_formula_unit": 4.0, "dimensions_of_bonding": 3, "is_polar": false, "nearest_neighbours_Å": {"Fe–O": 1.86, "Ag–O": 2.04}, "neighbours": {"Ag": "4 O (2 at 2.04 and 2 at 2.13 Å) and 1 Ag at 3.00 Å [AgO₄ square, angles 78 to 102°]", "Fe": "4 O at 1.86 Å [FeO₄ tetrahedron, angles 96 to 125°]", "O": "1 Fe at 1.86 Å and 2 Ag at 2.04 and 2.13 Å"}, "shortest_distances_of_other_pairs_Å": {"Ag–Fe": 3.37}, "lowest_mixture_of_other_formulas": [{"formula": "AgO", "space_group": "P2_1/c", "share_of_atoms": 0.571, "formation_energy_eV_per_atom": -0.23, "structure_is_from": "the Materials Project"}, {"formula": "Fe2O3", "space_group": "R-3c", "share_of_atoms": 0.357, "formation_energy_eV_per_atom": -1.703, "structure_is_from": "the Materials Project"}, {"formula": "O2", "share_of_atoms": 0.071}], "energy_above_that_mixture_meV_per_atom": 156}, "structure": {"origin_choice": 2, "cell": {"a": 6.029, "b": 10.735, "c": 11.449}, "sites": [["Ag", "16f", 0.125, 0.4853, 0.125], ["Fe", "8a", 0.125, 0.125, 0.125], ["O", "32h", 0.0547, 0.2591, 0.4504]], "relaxed_in": "r²SCAN+U (U = 2.5 eV on Fe)", "before_relaxation": {"source": "a calculated one from the Open Quantum Materials Database", "space_group": "Fddd", "origin_choice": 2, "cell": {"a": 5.893, "b": 10.451, "c": 11.815}, "sites": [["Ag", "16f", 0.125, 0.4807, 0.125], ["Fe", "8a", 0.125, 0.125, 0.125], ["O", "32h", 0.0478, 0.256, 0.4538]]}}, "notes_on_the_results": {"notes": ["The states at the Fermi level are averaged over about 0.1 eV. Its bands overlap so little that this average may be what gives it most of them, so they and the Sommerfeld coefficient are only rough.", "Through its 4 O, Ag shares edges with 2 Ag, and corners with 4 Fe. Through its 4 O, Fe shares corners with 8 Ag.", "Occupations of the d shells' natural orbitals, out of 1 for each spin, with U = 2.5 eV on Fe: Fe, majority 0.99 × 3, 0.98, 0.96 and minority 0.26, 0.23, 0.22, 0.16, 0.10.", "The electrons with a U may settle in several states, and this is the lowest that a search found in this cell.", "It has no gap, as the valence and conduction bands overlap, by at least 0.09 eV.", "The crystal comes out as a metal with its U, which suits insulators: a U favours moments, and an order of charges or orbitals that would open a gap can be missed."]}, "run_times": {"relaxation_and_ground_state": ["The learned potential PET-OMat, first guess at the structure, which DFT may not use (14 atoms): 10 s on 4 vCPUs (AMD EPYC).", "r²SCAN+U single point, 12 runs (14 atoms): from 9 s (3×3×3 k-mesh, spin-polarised, light settings) to 42 s (162 k-points, spin-polarised, light settings) on 4 vCPUs (AMD EPYC), summing to 4.5 min.", "r²SCAN+U single point, 12 runs (spin-polarised): from 9 s (14 atoms, 162 k-points, light settings) to 71 s (28 atoms, 256 k-points) on 16 vCPUs (AMD EPYC), summing to 5.3 min.", "r²SCAN+U search for the lowest filling of the orbitals, 2 runs (14 atoms, 3×3×3 k-mesh, spin-polarised, light settings): 9 to 14 s each on 4 vCPUs (AMD EPYC).", "r²SCAN+U relaxation, 6 runs: from 12 s (14 atoms, 245 k-points, 5 steps) to 63 s (28 atoms, 108 k-points, spin-polarised, 5 steps) on 16 vCPUs (AMD EPYC), summing to 3.4 min.", "r²SCAN+U single point with band energies, 4 runs (14 atoms, 8×8×8 k-mesh, spin-polarised): from 19 s (bands at 11 k-points) to 35 s (bands at 223 k-points) on 16 vCPUs (AMD EPYC), summing to 95 s.", "Together these used 3.1 vCPU-hours."]}}